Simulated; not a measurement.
{"formula": "SrIn4", "space_group": "I4/mmm", "property": "dilute substitutional solute", "of": {"solute": "Si"}, "method": {"name": "r²SCAN supercell, relaxed in a fixed cell and corrected for its strain", "program": "dft", "known_error": "In pure non-magnetic metals, plain r²SCAN missed 22 measured heats of solution by 0.13 eV on average and up to 0.5, 32 changes of volume by 0.6 Å³ and up to 3.8, with transition metals' the worst, and 18 bindings with a vacancy by 0.07 eV and up to 0.2, and all three heats at saturation were 0.3 to 0.7 eV too high; no compound was checked."}, "notes": ["One atom of Si took the place of one of In or Sr in a supercell of 50 atoms that repeats every 11.0 Å, and the atoms were relaxed in the fixed cell. Each of three unlike sites was calculated.", "An element's sites are numbered in the order in which the structure lists them."], "caution": "Some of these results are doubtful; see the notes after them.", "structure": {"cell": {"a": 4.905, "c": 12.128}, "sites": [["Sr", "2a", 0, 0, 0], ["In", "4d", 0, 0.5, 0.25], ["In", "4e", 0, 0, 0.3856]], "relaxed_in": "r²SCAN", "starting_structure": "a calculated one from the Materials Project"}, "values": {"replaces": "In", "site": ["In", "4e", 0, 0, 0.3856], "heat_of_solution_from_its_element_eV": 0.76, "chemical_potential_of_the_replaced_atom_for_that_heat_from_its_element_eV": -0.09, "heat_of_solution_at_saturation_eV": 0.76, "change_of_volume_Å3_per_solute_atom": -9.7}, "ground_state": {"method": "r²SCAN", "program": "dft", "energy_above_hull_meV_per_atom": 0, "magnetic_order": "none"}, "notes_on_the_results": {"notes": ["Its heat of solution on In2 is 0.76 eV, counted from Si (space group Fd-3m). That is for the growth of the host that favours the solute most, with a chemical potential, counted from the element at 0 K, of −0.09 eV for In, in equilibrium with solid SrIn₂ from the Materials Project. The heat would be 0.97 eV on In1 and 1.77 eV on Sr, in the growth that favours each. So those differences needn't be site preferences. The Si prefers the site of In2 to that of Sr by 1.27 eV where the host is grown poorest in In, and the site of In2 to that of Sr by 0.95 eV where it is poorest in Sr. None of the compounds of Si that were calculated would form first in that growth, so the heat at saturation is the same. The higher the heat at saturation, the less dissolves.", "With the Si on In2, relaxing moves the nearest atoms: 5 In by 0.03 to 0.21 Å inwards. The Si ends 0.12 Å off the site, and as nearest neighbours has 5 In at 2.67 to 2.83 Å. By the cell's stress and the host's bulk modulus, each atom of Si would shrink the crystal by 9.7 Å³, or 33% of a mean atom's volume. The solute is set against the supercell relaxed without it, which lies 0.04 eV under the undistorted crystal. This state has no moments, and no run started with one on the solute.", "On In1 the Si would change the volume by −8.8 Å³, and has 8 In at 2.78 to 3.74 Å.", "With the Si on Sr, a check fails. Of the 27 atoms over 6.3 Å away, it moves 1 by more than the 0.5 Å that is allowed. The largest such move is In's 0.85 Å, so the supercell may be too small for it, or the crystal unstable. That bears only on a much dearer site's figure.", "No site between the atoms was calculated. Each cell was relaxed again after the Si had been pushed 0.3 Å off its place, so that no symmetry could hold it. That lowered the cell's energy by 0.81 eV for the lone Si on Sr, and the results above are for that form. A lower form may still have been missed. Zero-point motion and the entropy of vibrations are left out."]}, "run_times": {"this_property": ["Choice of a supercell: 3 s on 16 vCPUs (AMD EPYC).", "r²SCAN single point, 11 runs: from 22 s (5 atoms, 1,200 k-points) to 7.0 min (50 atoms, 120 k-points) on 16 vCPUs (AMD EPYC), summing to 40 min.", "r²SCAN relaxation in a fixed cell, 10 runs (50 atoms, 12 k-points): from 37 s (5 steps) to 1.9 min (12 steps) on 16 vCPUs (AMD EPYC), summing to 11 min.", "Together these used 14 vCPU-hours.", "Its runs, timed or not, include those on the perfect crystal, but not any shared ones behind its elements' energies and its competing phases."]}}